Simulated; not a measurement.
{"material": "Pb(001) on Si₂N₂O(110) (sinoite structure)", "family": "metal films on covalent crystals", "design": {"metal": "Pb(001)", "substrate": "Si2N2O(110)"}, "interface": "Pb(001) on Si₂N₂O(110) (sinoite structure)", "metal_structure": "fcc", "model": "A clean film on a clean face, at 0 K. It is strained to a common cell with at least six of its atoms to a layer, and never to a smaller one or a multiple of that, even where the two lattices match, so it usually meets the face at many different sites. The work of adhesion is the work to part them, or twice the metal's surface energy if that is less. The contact angle follows from it by the Young–Dupré equation.", "method": "r²SCAN+rVV10 with PAW at 450 eV, in the DFT code. The learned potential PET-MAD searched for the face's reconstruction and the film's placing, and DFT relaxed the lowest that it found, with the ceramic's lower half held and the film's outer layers rigid. There is no dipole correction. Each material's crystal and surface energy, and an insulator's band edges, were calculated once beforehand, and aren't among this design's timed runs.", "check_against_measurements": {"summary": "This method failed its check. The work of adhesion was compared with published wetting, mostly read at second hand. Nearly all is of liquid drops, whose works were divided by 0.78, the median ratio of the liquids' measured tensions to the calculated surface energies. On 27 pairs, changes were 0.65 J/m² off, where 0.45 was allowed and predicting none gives 0.61, and the values were 0.7 J/m² too high on average, perhaps because the measured faces were oxidised. Changes of metal on one crystal were 0.44 off, against 0.70, and changes of crystal 0.92, against 0.36. The angle was not scored, and the height and the barrier are unchecked. Only six of the listed crystals were compared, and no film of Sb, Bi or a compound.", "properties": {}}, "caution": "Some of these results are doubtful; see the notes after them.", "work_of_adhesion_J_per_m2": 0.81, "work_to_part_J_per_m2": 0.81, "work_to_part_before_sides_relax_J_per_m2": 1.62, "work_to_part_by_PET_MAD_J_per_m2": 0.58, "given_back_as_sides_relax_J_per_m2": {"film": 0.24, "ceramic": 0.56}, "contact_angle_degrees": 42, "metal_surface_energy_J_per_m2": 0.47, "ceramic_surface_energy_mean_of_both_faces_J_per_m2": 2.17, "first_layer_above_highest_ceramic_atom_angstrom": 2.13, "first_layer_to_nearest_ceramic_atom": {"Pb–N": {"least_angstrom": 2.35, "mean_angstrom": 2.9, "film_atoms": 10, "film_atoms_near_the_least": 5, "near_means_within_angstrom": 0.35}, "Pb–Si": {"least_angstrom": 2.73, "mean_angstrom": 3.09, "film_atoms": 10, "film_atoms_near_the_least": 6, "near_means_within_angstrom": 0.35}, "Pb–O": {"least_angstrom": 3.03, "mean_angstrom": 3.5, "film_atoms": 10, "film_atoms_near_the_least": 4, "near_means_within_angstrom": 0.35}}, "in_the_top_angstrom_of_a_cell_of_the_bare_face": "1 N, 1 Si and 1 O", "area_angstrom2": 126.3, "film_principal_strains": [0.0521, -0.022], "angle_as_laid_between_film_shortest_in_plane_bond_and_face_shortest_repeat_degrees": 8.7, "k_mesh": [3, 2, 1], "electron_barrier_with_HSE06_edges_eV": 4.06, "ceramic_HSE06_gap_on_its_mesh_eV": 6.68, "barrier_range_over_the_middle_atoms_eV": 0.34, "barrier_definition": "The bulk's HSE06 conduction edge, lined up on the electrostatic potential at the slab's middle atoms, less the slab's r²SCAN+rVV10 Fermi level. The range is the span of those atoms' line-ups. That span is between single sites of a thin, relaxed slab, and isn't the mean's error. In 173 test designs the innermost atoms alone moved the mean by at most about 0.25 eV.", "bulk_HSE06_and_r2SCAN_edges_seconds_on_16_CPUs": 11, "crystals": ["Si₂N₂O is indexed in Cmc21, with a = 8.867 Å, b = 5.481 Å, c = 4.845 Å, as DFT relaxed it. It started from the Crystallography Open Database's entry 2000185, which PET-MAD relaxed first."], "structure_relaxed_by_PET_MAD": {"cell_angstrom": [[-9.69, 5.212, 0.0], [-4.845, -10.424, 0.0], [0.0, 0.0, 28.708]], "elements": ["N", "N", "N", "N", "N", "Si", "Si", "Si", "Si", "Si", "O", "O", "O", "O", "O", "N", "N", "N", "N", "N", "Si", "Si", "Si", "Si", "Si", "Si", "Si", "Si", "Si", "Si", "N", "N", "N", "N", "N", "O", "O", "O", "O", "O", "Si", "Si", "Si", "Si", "Si", "N", "N", "N", "N", "N", "N", "N", "N", "N", "N", "Si", "Si", "Si", "Si", "Si", "O", "O", "O", "O", "O", "N", "N", "N", "N", "N", "Si", "Si", "Si", "Si", "Si", "Si", "Si", "Si", "Si", "Si", "N", "N", "N", "N", "N", "O", "O", "O", "O", "O", "Si", "Si", "Si", "Si", "Si", "N", "N", "N", "N", "N", "Pb", "Pb", "Pb", "Pb", "Pb", "Pb", "Pb", "Pb", "Pb", "Pb", "Pb", "Pb", "Pb", "Pb", "Pb", "Pb", "Pb", "Pb", "Pb", "Pb", "Pb", "Pb", "Pb", "Pb", "Pb", "Pb", "Pb", "Pb", "Pb", "Pb", "Pb", "Pb", "Pb", "Pb", "Pb", "Pb", "Pb", "Pb", "Pb", "Pb"], "positions_angstrom": [[-8.956, -1.717, 5.5], [-8.956, 3.495, 5.5], [-4.111, -1.717, 5.5], [-8.956, -6.929, 5.5], [-4.111, -6.929, 5.5], [-7.454, -1.356, 5.913], [-7.454, 3.856, 5.913], [-2.609, -1.356, 5.913], [-7.454, -6.568, 5.913], [-12.298, -1.356, 5.913], [-6.872, -5.086, 6.029], [-6.872, 0.126, 6.029], [-11.716, 0.126, 6.029], [-2.027, 0.126, 6.029], [-11.716, -5.086, 6.029], [-6.505, -2.52, 6.653], [-6.505, 2.692, 6.653], [-1.66, -2.52, 6.653], [-6.505, -7.732, 6.653], [-11.35, -2.52, 6.653], [-4.81, -2.288, 6.9], [-9.655, -7.5, 6.9], [-9.655, 2.925, 6.9], [-4.81, -7.5, 6.9], [-9.655, -2.288, 6.9], [-7.26, -3.97, 7.186], [-7.26, 1.242, 7.186], [-2.415, -3.97, 7.186], [-2.415, 1.242, 7.186], [-12.105, -3.97, 7.186], [-8.94, -3.785, 7.472], [-8.94, 1.427, 7.472], [-4.095, -3.785, 7.472], [-4.095, 1.427, 7.472], [-13.785, -3.785, 7.472], [-9.468, -1.207, 8.137], [-9.468, 4.005, 8.137], [-4.623, -1.207, 8.137], [-9.468, -6.419, 8.137], [-4.623, -6.419, 8.137], [-4.847, -4.873, 8.589], [-4.847, 0.339, 8.589], [-9.692, 0.339, 8.589], [-4.847, -10.085, 8.589], [-9.692, -4.873, 8.589], [-6.523, -4.494, 8.65], [-6.523, 0.718, 8.65], [-11.368, 0.718, 8.65], [-1.678, 0.718, 8.65], [-11.368, -4.494, 8.65], [-8.936, -4.697, 10.117], [-8.953, 0.526, 10.143], [-4.093, -4.711, 10.142], [-4.095, 0.572, 10.117], [-13.788, -4.7, 10.138], [-7.265, -4.303, 10.2], [-7.277, 0.909, 10.2], [-2.417, -4.329, 10.2], [-2.414, 0.924, 10.192], [-12.115, -4.32, 10.218], [-7.047, -2.771, 10.687], [-7.073, 2.426, 10.724], [-2.16, -2.792, 10.648], [-6.987, -7.979, 10.683], [-11.874, -2.822, 10.812], [-6.512, -0.176, 11.303], [-11.375, -5.446, 11.298], [-1.672, -0.187, 11.285], [-6.503, -5.384, 11.318], [-11.361, -0.197, 11.325], [-4.823, -5.198, 11.628], [-4.836, 0.035, 11.568], [-9.684, 0.036, 11.626], [-9.689, 5.232, 11.618], [-9.702, -5.229, 11.56], [-7.232, -1.65, 11.868], [-7.264, 3.528, 11.924], [-2.413, -1.665, 11.799], [-7.228, -6.865, 11.858], [-12.07, -1.662, 11.96], [-8.901, -1.393, 12.192], [-8.948, 3.796, 12.24], [-4.108, -1.44, 12.027], [-8.92, -6.654, 12.105], [-4.069, -6.62, 12.262], [-9.432, -4.053, 12.655], [-9.432, 1.181, 12.792], [-4.505, -4.039, 12.75], [-4.482, 1.12, 12.744], [-4.548, -9.249, 12.733], [-4.858, -2.5, 13.153], [-4.837, 2.655, 13.169], [-9.823, 2.707, 13.26], [-4.914, -7.753, 13.26], [-9.679, -2.542, 13.223], [-6.486, -2.159, 13.31], [-6.465, 2.999, 13.319], [-1.77, -2.154, 13.281], [-6.535, -7.352, 13.32], [-11.282, -2.065, 13.419], [-17.322, 1.82, 15.012], [-14.082, 0.492, 15.79], [-10.889, -0.41, 15.252], [-16.941, 5.024, 15.625], [-17.566, -2.178, 15.263], [-14.067, -2.939, 15.918], [-11.028, -3.853, 15.901], [-12.893, 3.635, 15.114], [-14.496, -7.291, 15.988], [-21.086, -1.998, 15.661], [-18.799, 3.134, 17.968], [-15.483, 2.812, 17.856], [-12.064, 2.016, 18.001], [-8.559, 1.29, 18.3], [-19.284, -0.498, 18.233], [-15.957, -1.019, 18.026], [-12.411, -1.398, 18.192], [-19.691, -4.199, 17.992], [-16.478, -4.683, 17.218], [-13.109, -5.273, 18.211], [-17.321, 1.012, 20.731], [-13.929, 0.491, 20.731], [-10.538, -0.03, 20.731], [-16.836, 4.661, 20.731], [-17.805, -2.636, 20.731], [-14.414, -3.158, 20.731], [-11.022, -3.679, 20.731], [-13.445, 4.139, 20.731], [-14.898, -6.806, 20.731], [-21.196, -2.115, 20.731], [-18.774, 3.097, 23.208], [-15.383, 2.576, 23.208], [-11.991, 2.055, 23.208], [-8.6, 1.533, 23.208], [-19.258, -0.552, 23.208], [-15.867, -1.073, 23.208], [-12.476, -1.594, 23.208], [-19.743, -4.2, 23.208], [-16.352, -4.721, 23.208], [-12.96, -5.242, 23.208]]}, "structure_relaxed_by_DFT": {"cell_angstrom": [[-9.69, 5.212, 0.0], [-4.845, -10.424, 0.0], [0.0, 0.0, 28.708]], "elements": ["N", "N", "N", "N", "N", "Si", "Si", "Si", "Si", "Si", "O", "O", "O", "O", "O", "N", "N", "N", "N", "N", "Si", "Si", "Si", "Si", "Si", "Si", "Si", "Si", "Si", "Si", "N", "N", "N", "N", "N", "O", "O", "O", "O", "O", "Si", "Si", "Si", "Si", "Si", "N", "N", "N", "N", "N", "N", "N", "N", "N", "N", "Si", "Si", "Si", "Si", "Si", "O", "O", "O", "O", "O", "N", "N", "N", "N", "N", "Si", "Si", "Si", "Si", "Si", "Si", "Si", "Si", "Si", "Si", "N", "N", "N", "N", "N", "O", "O", "O", "O", "O", "Si", "Si", "Si", "Si", "Si", "N", "N", "N", "N", "N", "Pb", "Pb", "Pb", "Pb", "Pb", "Pb", "Pb", "Pb", "Pb", "Pb", "Pb", "Pb", "Pb", "Pb", "Pb", "Pb", "Pb", "Pb", "Pb", "Pb", "Pb", "Pb", "Pb", "Pb", "Pb", "Pb", "Pb", "Pb", "Pb", "Pb", "Pb", "Pb", "Pb", "Pb", "Pb", "Pb", "Pb", "Pb", "Pb", "Pb"], "positions_angstrom": [[-8.956, -1.717, 5.5], [-8.956, 3.495, 5.5], [-4.111, -1.717, 5.5], [-8.956, -6.929, 5.5], [-4.111, -6.929, 5.5], [-7.454, -1.356, 5.913], [-7.454, 3.856, 5.913], [-2.609, -1.356, 5.913], [-7.454, -6.568, 5.913], [-12.298, -1.356, 5.913], [-6.872, -5.086, 6.029], [-6.872, 0.126, 6.029], [-11.716, 0.126, 6.029], [-2.027, 0.126, 6.029], [-11.716, -5.086, 6.029], [-6.505, -2.52, 6.653], [-6.505, 2.692, 6.653], [-1.66, -2.52, 6.653], [-6.505, -7.732, 6.653], [-11.35, -2.52, 6.653], [-4.81, -2.288, 6.9], [-9.655, -7.5, 6.9], [-9.655, 2.925, 6.9], [-4.81, -7.5, 6.9], [-9.655, -2.288, 6.9], [-7.26, -3.97, 7.186], [-7.26, 1.242, 7.186], [-2.415, -3.97, 7.186], [-2.415, 1.242, 7.186], [-12.105, -3.97, 7.186], [-8.94, -3.785, 7.472], [-8.94, 1.427, 7.472], [-4.095, -3.785, 7.472], [-4.095, 1.427, 7.472], [-13.785, -3.785, 7.472], [-9.468, -1.207, 8.137], [-9.468, 4.005, 8.137], [-4.623, -1.207, 8.137], [-9.468, -6.419, 8.137], [-4.623, -6.419, 8.137], [-4.847, -4.873, 8.589], [-4.847, 0.339, 8.589], [-9.692, 0.339, 8.589], [-4.847, -10.085, 8.589], [-9.692, -4.873, 8.589], [-6.523, -4.494, 8.65], [-6.523, 0.718, 8.65], [-11.368, 0.718, 8.65], [-1.678, 0.718, 8.65], [-11.368, -4.494, 8.65], [-8.938, -4.689, 10.118], [-8.953, 0.535, 10.141], [-4.093, -4.705, 10.138], [-4.096, 0.574, 10.118], [-13.791, -4.694, 10.14], [-7.267, -4.292, 10.198], [-7.278, 0.919, 10.2], [-2.418, -4.318, 10.198], [-2.414, 0.932, 10.194], [-12.117, -4.312, 10.217], [-7.041, -2.755, 10.664], [-7.066, 2.441, 10.708], [-2.154, -2.778, 10.637], [-6.975, -7.97, 10.675], [-11.863, -2.809, 10.793], [-6.514, -0.166, 11.305], [-11.379, -5.433, 11.302], [-1.676, -0.178, 11.29], [-6.505, -5.372, 11.319], [-11.363, -0.185, 11.324], [-4.822, -5.194, 11.622], [-4.836, 0.038, 11.572], [-9.684, 0.044, 11.626], [-9.691, 5.239, 11.622], [-9.703, -5.218, 11.563], [-7.234, -1.646, 11.854], [-7.268, 3.535, 11.914], [-2.419, -1.66, 11.794], [-7.23, -6.858, 11.849], [-12.073, -1.654, 11.942], [-8.905, -1.394, 12.173], [-8.954, 3.795, 12.233], [-4.113, -1.442, 12.028], [-8.923, -6.653, 12.09], [-4.074, -6.626, 12.239], [-9.423, -4.056, 12.671], [-9.432, 1.183, 12.795], [-4.487, -4.045, 12.745], [-4.479, 1.122, 12.748], [-4.55, -9.25, 12.747], [-4.859, -2.51, 13.154], [-4.84, 2.66, 13.157], [-9.826, 2.71, 13.264], [-4.916, -7.745, 13.257], [-9.673, -2.536, 13.223], [-6.493, -2.185, 13.289], [-6.466, 3.008, 13.309], [-1.777, -2.155, 13.279], [-6.542, -7.348, 13.318], [-11.282, -2.056, 13.404], [-17.311, 1.862, 15.006], [-14.12, 0.498, 15.792], [-10.982, -0.407, 15.205], [-17.07, 5.083, 15.675], [-17.57, -2.197, 15.252], [-14.013, -2.954, 15.885], [-10.993, -3.89, 15.817], [-12.888, 3.66, 15.106], [-14.513, -7.251, 15.984], [-21.091, -2.072, 15.659], [-18.876, 3.158, 17.994], [-15.52, 2.827, 17.889], [-12.116, 2.031, 17.981], [-8.573, 1.373, 18.315], [-19.265, -0.464, 18.18], [-15.904, -1.141, 17.991], [-12.417, -1.379, 18.161], [-19.716, -4.325, 17.993], [-16.442, -4.609, 17.253], [-13.039, -5.287, 18.182], [-17.308, 1.006, 20.665], [-13.916, 0.485, 20.665], [-10.525, -0.036, 20.665], [-16.823, 4.655, 20.665], [-17.792, -2.642, 20.665], [-14.401, -3.163, 20.665], [-11.009, -3.685, 20.665], [-13.432, 4.134, 20.665], [-14.885, -6.812, 20.665], [-21.184, -2.121, 20.665], [-18.761, 3.091, 23.142], [-15.37, 2.57, 23.142], [-11.978, 2.049, 23.142], [-8.587, 1.528, 23.142], [-19.246, -0.557, 23.142], [-15.854, -1.078, 23.142], [-12.463, -1.6, 23.142], [-19.73, -4.206, 23.142], [-16.339, -4.727, 23.142], [-12.947, -5.248, 23.142]]}, "notes_on_the_results": {"warnings": ["The first layer's atoms have moved sideways against one another by 0.5 Å in rms, so that layer has turned or rearranged under the rest of the film, and the results are for that structure. In PET-MAD this placing takes 0.58 J/m² to part, against a median of 0.58 for all 16."]}, "run_times": ["search of a film's placings with PET-MAD (140 atoms): 114 s on 16 vCPUs (AMD EPYC).", "r²SCAN+rVV10 relaxation of a slab, 5 runs (40 to 140 atoms): 29 to 610 s each on 16 vCPUs (Intel Xeon).", "r²SCAN+rVV10 levels of a slab (140 atoms): 79 s on 16 vCPUs (AMD EPYC)."]}